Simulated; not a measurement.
{"formula": "Tl3CoCl5", "space_group": "I4/mcm", "property": "Bader charges", "method": {"name": "r²SCAN+U+rVV10 (U = 2.3 eV on Co), with Bader's analysis of the density", "program": "our DFT code", "known_error": "In our tests on over 100 crystals, our DFT code's and VASP's mean charges of an element differed by 0.01 e in the median, and by about 0.3 e at most, in perchlorates, where our DFT code's match a calculation with all the electrons."}, "notes": ["A Bader charge is not an oxidation state: in a salt it's usually smaller, and in an alloy it also counts how the atoms share the space.", "Our own script averages the atoms' charges, and gives any maximum of the density on a bond between two like atoms of a non-metal or metalloid to those atoms.", "The values leave out spin–orbit coupling.", "The remaining notes are on the crystal's structure and ground state.", "In our tests on five chlorides and bromides, the gap in r²SCAN with a U was up to 1.5 eV too narrow.", "r²SCAN+U+rVV10 can choose the wrong magnetic order, or give one to a crystal that really has none."], "structure": {"cell": {"a": 8.222, "c": 14.502}, "sites": [["Tl", "4a", 0, 0, 0.25], ["Tl", "8h", 0.1559, 0.6559, 0], ["Co", "4b", 0, 0.5, 0.25], ["Cl", "4c", 0, 0, 0], ["Cl", "16l", 0.1548, 0.6548, 0.3453]], "relaxed_in": "r²SCAN+U+rVV10 (U = 2.3 eV on Co)", "starting_structure": "a measured one from the Crystallography Open Database"}, "values": {"mean_charges_e": {"Tl": 0.76, "Co": 1.21, "Cl": -0.7}, "mean_basin_volumes_Å3": {"Tl": 29.2, "Co": 12.4, "Cl": 29.0}}, "ground_state": {"method": "r²SCAN+U+rVV10", "program": "our DFT code", "energy_above_hull_meV_per_atom": 3, "magnetic_order": "antiferromagnetic"}, "run_times": {"this_property": ["Our DFT code, r²SCAN+U+rVV10 single point with Bader charges (18 atoms, 75 k-points, spin-polarised): 39 s on 16 vCPUs (AMD EPYC)."]}}